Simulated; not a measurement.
{"formula": "AgAlTe2", "space_group": "I-42d", "property": "an insulator's gap by self-consistent GW, with excitons in the screening", "method": {"name": "QSGW with the vertex, starting from the crystal as relaxed in r²SCAN+rVV10", "program": "VASP 6.6.1; our DFT code", "as_run": ["QSGW with the vertex, by VASP on top of our DFT code's G₀W₀, on the structure that r²SCAN+rVV10 relaxed in our DFT code, without spin–orbit coupling or phonons. Starting from HSE06, the levels and orbitals are iterated in both G and the screening, first plainly and then with the attraction between electrons and holes in the screening."], "by_quantity": ["band gap, least direct gap: QSGW with the vertex"], "in_general": "Quasiparticle self-consistent GW, with a vertex that adds the attraction between electrons and holes to its screening, and so removes most of plain QSGW's excess. A like method missed measured gaps by 0.3 eV on average over 101 crystals (Großmann and colleagues, 2025). Spin–orbit coupling and phonons, which both narrow gaps, are left out. Our DFT code calculates the first step and VASP the further cycles. Our own scripts extrapolate the first step in plane waves and k-points, add the cycles' change, corrected for their coarse mesh, and interpolate onto denser bands.", "caveats": ["The vertex's step is from 8 k-points, with 26 filled bands and 48 empty ones. The numerical error is about ±0.15 eV, its largest part from the vertex's bands and cycles."]}, "notes": ["QSGW with the vertex, by VASP on top of our DFT code's G₀W₀, on the structure that r²SCAN+rVV10 relaxed in our DFT code, without spin–orbit coupling or phonons. Starting from HSE06, the levels and orbitals are iterated in both G and the screening, first plainly and then with the attraction between electrons and holes in the screening.", "The attraction between electrons and holes makes the electrons screen more strongly, and that is what narrows the gap."], "values": {"band_gap_by_QSGW_with_the_vertex_in_eV": 2.45, "least_direct_gap_by_QSGW_with_the_vertex_in_eV": 2.45}, "structure": {"cell": {"a": 6.344, "c": 12.019}, "sites": [["Ag", "4a", 0, 0, 0], ["Al", "4b", 0, 0, 0.5], ["Te", "8d", 0.2706, 0.25, 0.125]], "relaxed_in": "r²SCAN+rVV10", "starting_structure": "a measured one from the Crystallography Open Database"}, "notes_on_the_results": {"notes": ["Band gap by QSGW with the vertex: 2.45 eV, direct, at Γ.", "Between the two edge states HSE06 gives a gap of 2.12 eV, one step of GW from it gives 2.49, QSGW gives 2.71 and QSGW with the vertex gives 2.45.", "Spin–orbit coupling narrows r²SCAN's gap by 0.16 eV, which isn't included."], "on_the_method": {"uncertainty_of_the_calculation": {"band gap": "0.15 eV"}}}, "run_times": {"this_calculation": ["Our DFT code, G₀W₀@HSE06 quasiparticle energies with their ground state (8 atoms, 16 k-points, 603 bands, 100 eV screening cutoff): 75 s on 4 vCPUs (AMD EPYC).", "Our DFT code, G₀W₀@HSE06 quasiparticle energies with their ground state (8 atoms, 32 k-points, 603 bands, 100 eV screening cutoff): 85 s on 16 vCPUs (Intel Xeon).", "Our DFT code, G₀W₀@r²SCAN quasiparticle energies with their ground state, 3 runs (8 atoms, 4 k-points): from 10 s (603 bands, 100 eV screening cutoff) to 39 s (1,226 bands, 165 eV screening cutoff) on 4 vCPUs (AMD EPYC), summing to 68 s.", "Our DFT code, G₀W₀@r²SCAN quasiparticle energies with their ground state (8 atoms, 4 k-points, 2,365 bands, 260 eV screening cutoff): 65 s on 16 vCPUs (Intel Xeon).", "Our DFT code, r²SCAN+rVV10 single point with band energies (8 atoms, 36 k-points, bands at 5 k-points): 6 s on 4 vCPUs (AMD EPYC).", "Our DFT code, r²SCAN single point, 2 runs (8 atoms): 4 s (36 k-points) and 7 s (147 k-points) on 4 vCPUs (AMD EPYC).", "Our DFT code, r²SCAN single point with band energies, 3 runs (8 atoms, 36 k-points): from 4 s (bands at 1 k-point) to 15 s (bands at 49 k-points) on 4 vCPUs (AMD EPYC), summing to 25 s.", "Our DFT code, r²SCAN+SOC single point with band energies (8 atoms, 36 k-points, with a search for the band edges over many further k-points): 34 s on 16 vCPUs (Intel Xeon)."]}}